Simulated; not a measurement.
{"material": "amorphous SiO₂/largely crystalline HfO₂ with an oxide layer of 75% Mg and 25% Ca", "family": "dipole layers between amorphous silica and largely crystalline hafnia", "design": {"dopant": "Mg", "codopant": "Ca", "share": 25}, "added_cations_1e14_per_cm2": {"Ca": 1.81, "Mg": 5.44}, "method": "Learned potentials made this structure. NEP89 quenched the two films, and PET-MAD relaxed them, and then, with every mass set to 25 u, melted the middle of the stack at 5000 K, held it at 3200 K for 4.5 ps, cooled it to 1400 K in 9 ps and then to 100 K, and relaxed it. r²SCAN at 500 eV (PAW, Γ point, dipole correction) then relaxed it for up to 12 steps, towards 0.12 eV/Å. Atoms tagged 0 stayed where the potentials put them, and those tagged 2 moved as one body. The undoped stacks' and crystalline oxides' values were calculated beforehand in the DFT code, with the same PAW files. A threshold shift is the vacuum step of a blank, which is the same stack with a layer of HfO₂, less this stack's.", "check_against_measurements": "This method missed its check: for six elements, differences between mean shifts were 0.32 V off, where 0.25 was allowed and predicting no change gives 0.44. That supports a large change's direction, and not its size. The other quantities are unchecked. No measured shift was compared for Ca.", "limits": "There is no silicon channel, gate metal or fixed charge, and the layer was put at the interface by hand. The potentials have no explicit long-range electrostatics. PET-MAD's energies favour large dipoles more than r²SCAN's do, so it probably exaggerates differences between layers. The slab's free faces can set its gap. The melt's height is fixed by an assumed volume for each oxide, which the added thickness mostly repeats.", "note": "This is one small glass. Its step scatters from glass to glass by 0.6 to 1.2 V, depending on the layer, so only the mean of many is a prediction. A state's shares are as the DFT code divides it among the atoms, and another division would give other shares.", "zero_of_the_shifts": "The blank only adds HfO₂ to HfO₂, which should shift nothing, yet its vacuum step lies 0.26 ± 0.05 V from that of the stack with no layer, for an unknown cause. So the zero of these shifts is unsure by about that much, and those from the blank were mostly more negative than the measured ones.", "threshold_shift_of_all_cells_V": {"mean": -0.391, "standard_error": 0.074, "cells": 128, "mean_from_the_stack_with_no_layer": -0.126}, "r2SCAN": {"vacuum_step_hafnia_less_silica_eV": -0.738, "slab_gap_eV": 4.413, "highest_filled_state_shares": {"O": 0.96, "Si": 0.0, "Hf": 0.03, "Mg": 0.0, "Ca": 0.0}, "lowest_empty_state_shares": {"O": 0.49, "Si": 0.01, "Hf": 0.42, "Mg": 0.02, "Ca": 0.06}, "threshold_shift_V": -0.847, "largest_force_left_eV_per_angstrom": 0.32, "dopants": {"Ca": {"effective_coordination_number": 4.57, "oxygen_bond_angstrom": 2.336, "share_of_its_oxygens_on_Si": 0.3, "share_of_its_oxygens_on_Hf": 0.7}, "Mg": {"effective_coordination_number": 3.97, "oxygen_bond_angstrom": 2.04, "share_of_its_oxygens_on_Si": 0.7, "share_of_its_oxygens_on_Hf": 0.4}}, "Si_O_Si_bridges": 42, "oxygens_on_one_Si": 13, "O_O_bonds": 0}, "structure_from_the_learned_potentials": {"cell_angstrom": [10.5, 10.5, 28.0], "elements": "O O Si O O O O Si O O O Si O O O Si O Si Si O O O O O O O Si O Si Si O O O Si O O Si O Si O Si O O O O Si O O Si O Si O O O O Si O O Si O O Si Si O O Si Si O Si Si O O O Hf O Hf O Hf Hf Hf Hf Hf O O O O O Hf O O O O O O O Hf O Hf O Hf O Hf O O Hf O Hf O Hf O O O Hf O O O O Hf O O O O O Hf O Hf Hf O O O Hf O Hf O O O O Hf O Hf O O O O Mg Ca O O Mg Mg O O Mg Mg O O Mg Ca O O", "tags": "0111011001111001111101001101100101010000011001100000110001111011000011011112221212222212111212112221222111221211112221221212112112111111222221211111111111111111", "positions_angstrom": [[8.967, 6.445, 8.196], [10.04, 7.913, 13.861], [1.153, 2.395, 11.489], [4.5, 5.344, 12.24], [9.405, 0.626, 8.082], [9.728, 7.009, 11.328], [9.125, 4.721, 10.291], [9.169, 3.607, 6.327], [5.308, 5.463, 5.368], [6.547, 2.11, 15.769], [8.455, 0.014, 10.326], [7.496, 9.354, 11.019], [3.081, 7.504, 11.7], [7.286, 8.563, 7.96], [1.901, 3.538, 7.609], [1.132, 4.34, 13.547], [8.387, 9.114, 12.367], [2.044, 4.288, 9.02], [9.68, 10.233, 9.328], [2.865, 9.675, 9.952], [4.008, 9.13, 7.449], [3.613, 4.693, 9.136], [6.119, 5.39, 7.801], [0.86, 5.498, 8.869], [5.511, 7.874, 12.333], [6.181, 10.241, 14.25], [3.455, 10.267, 8.444], [8.335, 5.253, 12.883], [1.542, 10.123, 10.864], [6.698, 5.622, 6.249], [3.082, 10.198, 5.287], [0.59, 0.273, 9.769], [2.336, 0.606, 7.62], [9.811, 8.271, 12.329], [7.866, 4.524, 5.902], [1.898, 0.931, 11.741], [9.377, 0.523, 6.455], [7.292, 7.122, 5.893], [1.704, 3.716, 6.006], [3.676, 7.601, 5.153], [1.979, 0.696, 6.026], [0.149, 3.902, 14.713], [4.978, 6.662, 9.89], [3.804, 6.419, 7.333], [4.608, 0.813, 8.967], [3.995, 5.254, 13.799], [6.622, 2.163, 10.267], [8.884, 2.026, 6.003], [8.414, 7.812, 8.87], [9.402, 3.874, 7.912], [4.685, 5.792, 8.524], [0.396, 0.261, 5.878], [1.712, 3.239, 10.203], [10.08, 2.33, 11.526], [2.661, 4.949, 5.444], [9.754, 5.168, 8.817], [0.123, 4.007, 5.645], [0.402, 5.008, 12.271], [7.071, 0.605, 15.293], [2.31, 5.455, 13.894], [7.6, 7.919, 10.26], [7.172, 8.71, 6.326], [9.423, 5.466, 11.779], [4.479, 1.207, 11.681], [8.358, 9.813, 5.957], [4.127, 9.036, 5.832], [3.829, 6.07, 5.75], [2.122, 2.226, 5.45], [4.511, 6.812, 11.488], [5.457, 1.108, 10.4], [5.762, 9.239, 5.66], [9.782, 8.676, 8.96], [8.763, 4.505, 16.879], [7.615, 2.93, 17.414], [2.301, 9.862, 17.298], [4.04, 9.374, 21.312], [0.538, 5.492, 22.792], [2.287, 1.537, 22.415], [5.504, 8.318, 14.431], [7.535, 4.13, 21.322], [5.784, 5.367, 18.71], [2.288, 6.789, 22.42], [9.278, 5.54, 20.84], [7.54, 7.938, 22.847], [9.275, 0.289, 20.829], [0.537, 7.935, 22.843], [9.406, 9.522, 16.912], [0.537, 4.126, 21.317], [7.743, 9.476, 19.156], [0.81, 0.523, 14.957], [6.98, 10.319, 16.755], [5.79, 8.259, 21.031], [4.081, 4.246, 19.313], [2.286, 5.539, 20.837], [1.934, 7.168, 18.175], [0.68, 8.498, 17.354], [7.535, 2.685, 22.845], [7.537, 9.376, 21.312], [9.284, 3.013, 21.028], [9.2, 5.468, 18.573], [9.286, 8.259, 21.028], [0.536, 9.375, 21.314], [7.532, 0.243, 22.786], [1.922, 3.07, 12.831], [7.672, 8.269, 17.305], [0.365, 9.76, 19.096], [9.283, 1.539, 22.414], [5.786, 3.013, 21.031], [3.788, 8.327, 17.74], [5.789, 5.542, 20.838], [9.634, 7.056, 17.39], [4.351, 3.789, 14.353], [2.581, 10.176, 15.237], [4.017, 9.703, 19.244], [4.039, 0.24, 22.785], [2.289, 3.01, 21.026], [0.538, 2.683, 22.838], [9.17, 0.338, 18.599], [5.784, 0.29, 20.827], [4.038, 7.934, 22.842], [7.594, 4.181, 19.183], [2.288, 8.26, 21.028], [5.763, 8.574, 17.99], [5.789, 6.789, 22.425], [9.452, 1.88, 17.303], [4.382, 2.854, 16.313], [5.785, 1.536, 22.415], [7.387, 6.613, 18.491], [0.539, 4.604, 19.066], [0.529, 0.242, 22.785], [5.87, 0.087, 18.615], [3.357, 9.333, 13.576], [2.468, 5.175, 18.518], [0.658, 9.1, 11.779], [4.262, 8.914, 15.921], [7.386, 1.51, 18.841], [7.534, 5.493, 22.802], [9.286, 6.79, 22.424], [4.034, 2.682, 22.844], [4.037, 4.126, 21.319], [2.284, 0.287, 20.832], [5.86, 4.09, 17.172], [4.037, 5.492, 22.794], [4.238, 6.355, 17.945], [4.262, 9.532, 11.858], [8.914, 5.857, 14.952], [2.788, 3.807, 17.073], [6.035, 10.028, 10.839], [3.736, 2.146, 13.228], [2.214, 7.624, 13.581], [1.421, 8.338, 15.483], [4.601, 1.454, 17.81], [8.417, 2.605, 10.644], [9.842, 9.722, 14.868], [4.448, 6.565, 14.583], [7.157, 7.645, 15.46], [10.136, 2.04, 15.361], [2.542, 1.002, 18.764], [3.582, 1.433, 15.087], [8.592, 0.777, 14.774]]}, "structure_after_r2SCAN": {"cell_angstrom": [10.5, 10.5, 28.0], "elements": "O O Si O O O O Si O O O Si O O O Si O Si Si O O O O O O O Si O Si Si O O O Si O O Si O Si O Si O O O O Si O O Si O Si O O O O Si O O Si O O Si Si O O Si Si O Si Si O O O Hf O Hf O Hf Hf Hf Hf Hf O O O O O Hf O O O O O O O Hf O Hf O Hf O Hf O O Hf O Hf O Hf O O O Hf O O O O Hf O O O O O Hf O Hf Hf O O O Hf O Hf O O O O Hf O Hf O O O O Mg Ca O O Mg Mg O O Mg Mg O O Mg Ca O O", "tags": "0111011001111001111101001101100101010000011001100000110001111011000011011112221212222212111212112221222111221211112221221212112112111111222221211111111111111111", "positions_angstrom": [[8.967, 6.445, 8.196], [10.423, 7.911, 13.82], [1.324, 2.459, 11.528], [4.961, 5.494, 12.103], [9.405, 0.626, 8.082], [9.927, 7.017, 11.3], [9.279, 4.705, 10.342], [9.169, 3.607, 6.327], [5.308, 5.463, 5.368], [7.266, 2.193, 15.62], [8.445, -0.272, 10.443], [7.368, 9.044, 11.152], [3.518, 7.692, 11.699], [7.286, 8.563, 7.96], [1.901, 3.538, 7.609], [1.624, 4.503, 13.435], [8.418, 8.86, 12.45], [2.043, 4.309, 9.008], [9.596, 10.209, 9.349], [2.812, 9.696, 9.903], [4.008, 9.13, 7.449], [3.606, 4.747, 9.182], [6.119, 5.39, 7.801], [0.86, 5.498, 8.869], [6.045, 8.021, 12.128], [6.778, 10.324, 14.187], [3.455, 10.267, 8.444], [8.739, 5.196, 12.946], [1.523, 10.206, 10.818], [6.698, 5.622, 6.249], [3.082, 10.198, 5.287], [0.472, 0.345, 9.833], [2.336, 0.606, 7.62], [9.95, 8.258, 12.332], [7.866, 4.524, 5.902], [2.01, 0.972, 11.682], [9.377, 0.523, 6.455], [7.292, 7.122, 5.893], [1.704, 3.716, 6.006], [3.676, 7.601, 5.153], [1.979, 0.696, 6.026], [0.698, 4.08, 14.649], [5.098, 6.758, 9.768], [3.804, 6.419, 7.333], [4.608, 0.813, 8.967], [4.523, 5.388, 13.681], [6.85, 2.086, 10.183], [8.884, 2.026, 6.003], [8.414, 7.812, 8.87], [9.402, 3.874, 7.912], [4.685, 5.792, 8.524], [0.396, 0.261, 5.878], [1.733, 3.235, 10.162], [10.257, 2.468, 11.751], [2.661, 4.949, 5.444], [9.754, 5.168, 8.817], [0.123, 4.007, 5.645], [0.803, 5.161, 12.201], [7.754, 0.664, 15.177], [2.835, 5.599, 13.759], [7.648, 7.703, 10.253], [7.172, 8.71, 6.326], [9.748, 5.471, 11.781], [4.677, 1.287, 11.602], [8.358, 9.813, 5.957], [4.127, 9.036, 5.832], [3.829, 6.07, 5.75], [2.122, 2.226, 5.45], [4.892, 6.953, 11.38], [5.625, 1.084, 10.306], [5.762, 9.239, 5.66], [9.787, 8.678, 8.892], [9.472, 4.552, 16.801], [8.309, 2.989, 17.317], [3.014, 9.893, 17.208], [4.794, 9.442, 21.197], [1.292, 5.561, 22.677], [3.041, 1.605, 22.3], [6.227, 8.375, 14.37], [8.29, 4.198, 21.207], [6.512, 5.423, 18.606], [3.042, 6.858, 22.305], [10.032, 5.608, 20.725], [8.294, 8.006, 22.732], [10.03, 0.357, 20.714], [1.292, 8.004, 22.727], [10.098, 9.607, 16.852], [1.292, 4.195, 21.202], [8.463, 9.55, 19.041], [1.493, 0.741, 14.92], [7.69, 10.406, 16.651], [6.545, 8.328, 20.916], [4.826, 4.295, 19.195], [3.041, 5.607, 20.721], [2.659, 7.197, 17.957], [1.361, 8.572, 17.3], [8.289, 2.753, 22.729], [8.291, 9.444, 21.197], [10.038, 3.082, 20.913], [9.929, 5.518, 18.474], [10.041, 8.328, 20.913], [1.291, 9.443, 21.198], [8.286, 0.311, 22.671], [2.306, 3.17, 12.725], [8.39, 8.34, 17.236], [1.101, 9.846, 18.989], [10.038, 1.607, 22.299], [6.54, 3.081, 20.915], [4.51, 8.396, 17.614], [6.543, 5.61, 20.723], [10.338, 7.123, 17.317], [4.87, 3.909, 14.206], [3.216, 10.329, 15.176], [4.746, 9.783, 19.126], [4.793, 0.308, 22.67], [3.043, 3.078, 20.91], [1.292, 2.751, 22.722], [9.883, 0.426, 18.498], [6.539, 0.358, 20.711], [4.792, 8.002, 22.727], [8.322, 4.237, 19.074], [3.042, 8.328, 20.913], [6.47, 8.662, 17.85], [6.543, 6.857, 22.31], [10.131, 1.948, 17.185], [5.112, 2.944, 16.17], [6.54, 1.604, 22.3], [8.105, 6.676, 18.395], [1.281, 4.666, 18.955], [1.284, 0.31, 22.67], [6.583, 0.165, 18.503], [3.646, 9.483, 13.475], [3.209, 5.232, 18.399], [0.765, 9.152, 11.788], [4.899, 8.938, 15.748], [8.101, 1.579, 18.747], [8.289, 5.561, 22.687], [10.041, 6.858, 22.309], [4.789, 2.75, 22.729], [4.792, 4.194, 21.204], [3.039, 0.355, 20.717], [6.582, 4.179, 17.032], [4.792, 5.56, 22.679], [4.976, 6.445, 17.895], [4.309, 9.669, 11.717], [9.49, 5.901, 14.932], [3.53, 3.886, 16.957], [6.054, 9.974, 10.69], [4.155, 2.298, 13.149], [2.482, 7.828, 13.488], [1.846, 8.568, 15.345], [5.333, 1.529, 17.66], [8.551, 2.706, 10.839], [10.618, 9.795, 14.831], [5.139, 6.634, 14.447], [7.792, 7.699, 15.414], [10.734, 2.171, 15.235], [3.28, 1.067, 18.658], [4.276, 1.528, 14.979], [9.273, 0.775, 14.638]]}, "run_times": ["melt and quench of 2 cells with the learned potential PET-MAD, 64 runs (160 atoms): 2,763 to 6,867 s each on 4 vCPUs (AMD EPYC).", "r²SCAN relaxation, 128 runs (160 atoms): 96 to 1,149 s each on 16 vCPUs (AMD EPYC, Intel Xeon).", "HSE06 single point, 4 runs (160 atoms): 396 to 776 s each on 16 vCPUs (AMD EPYC, Intel Xeon)."]}